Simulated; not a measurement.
{"formula": "MgMnSe2", "space_group": "R3m", "property": "altermagnetism and spin splitting", "method": {"name": "r²SCAN+rVV10", "program": "dft", "known_error": "Its classing of a given order agreed with a second analysis for all 137 antiferromagnets in our tests, so it is as sure as the calculated order and structure."}, "notes": ["These values belong to the calculated collinear order, which may well not be the real one, and another order would have others.", "The remaining notes are on the crystal's structure and ground state.", "Without a U, the gap in r²SCAN+rVV10 of a compound with moments on an open d shell can be several times too narrow.", "r²SCAN+rVV10 can choose the wrong magnetic order, or give one to a crystal that really has none."], "caution": "The crystal's structure or ground state is in some doubt; see the notes after the results.", "structure": {"cell": {"a": 4.156, "c": 20.371}, "sites": [["Mg", "3a", 0, 0, 0], ["Mn", "3a", 0, 0, 0.5], ["Se", "3a", 0, 0, 0.1263], ["Se", "3a", 0, 0, 0.6242]], "relaxed_in": "r²SCAN+rVV10", "starting_structure": "a calculated one from the Alexandria database"}, "values": {"is_altermagnet": false, "largest_spin_moment_within_a_sphere_μB": 4.27}, "ground_state": {"method": "r²SCAN+rVV10", "program": "dft", "energy_above_hull_meV_per_atom": 33, "magnetic_order": "antiferromagnetic"}, "notes_on_the_results": {"notes": ["In the calculated order, spins are opposed in 2/3 of the Mn–Mn pairs at 4.16 Å. The real crystal's pattern can be another.", "It isn't an altermagnet, since a translation takes one spin's atoms to the other's, which makes the two spins' bands the same at every k-point. None of the orders that were searched is one.", "The remaining notes are on the crystal's structure and ground state.", "A non-collinear magnetic order, of which none was calculated, is likely to be lower.", "In its magnetic order, a distortion strains the crystal by up to 0.4%, which is averaged out in the structure that is given."]}}